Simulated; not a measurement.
{"formula": "La4BiSe2S", "space_group": "Imma", "property": "electric field gradients and quadrupole couplings", "method": {"name": "r²SCAN+rVV10", "program": "dft", "known_error": "In our tests on 74 crystals, 83 quadrupole couplings of various elements lay typically 10% from the measured ones, and within 25% four times in five, though small ones can be far off."}, "notes": ["Spin–orbit coupling is left out, which can move the gradients at and beside Bi. In our tests it moved some heavy elements' by next to nothing, and Bi's in Bi₂Se₃ by over half."], "caution": "Some of these results are doubtful; see the notes after them.", "values": {"sites": null}, "structure": {"cell": {"a": 8.731, "b": 8.744, "c": 12.363}, "sites": [["La", "8h", 0, 0.0102, 0.7428], ["La", "8i", 0.2347, 0.25, 0.5057], ["Bi", "4a", 0, 0, 0], ["Se", "4b", 0, 0, 0.5], ["Se", "4c", 0.25, 0.25, 0.25], ["S", "4d", 0.25, 0.25, 0.75]], "relaxed_in": "r²SCAN+rVV10", "starting_structure": "a calculated one from the Alexandria database"}, "ground_state": {"method": "r²SCAN+rVV10", "program": "dft", "energy_above_hull_meV_per_atom": 54, "magnetic_order": "none"}, "notes_on_the_results": {"notes": ["The gradients are for atoms at rest. Vzz is the tensor's principal value of largest size, in 10²¹ V/m², and η its asymmetry. C_Q is the size of eQVzz/h, for ²⁰⁹Bi, which has spin 9/2 and Q = −422 mb (arXiv:2503.19488). A site's number counts its element's sites in the structure's order. None is given as a value, since a gradient at Bi didn't settle.", "The gradient at Bi didn't settle, since its Vzz of about −0.88 changes by 0.68 on a coarser mesh of k-points.", "Vzz at other sites: La1 −4.87, La2 +4.92, Se1 −0.99, Se2 −2.10, S −0.62. Vzz at Se1 is unsure, since it changes much with the k-points.", "At another element's site that isn't called unsure, a coarser mesh of k-points may change the gradient by up to a quarter, or by 0.04 × 10²¹ V/m² where it is small."]}, "run_times": {"this_property": ["r²SCAN+rVV10 single point with electric field gradients, 2 runs (16 atoms, 800 eV cutoff): 33 s (192 k-points) and 85 s (432 k-points) on 16 vCPUs (AMD EPYC)."]}}